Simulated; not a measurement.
{"step": "TiF4* + AlH3* → AlH3F* + TiF3*", "face": "Al₃Ti(110)", "about": "Part of a network of reactions for the thermal atomic layer deposition of Al3Ti on itself. The slab was cut from the crystal at rev-vdW-DF2's lattice (a = 3.833, c = 8.610 Å), and is 8.1 Å thick, with its lowest 57% of atoms held and Al outermost. In rev-vdW-DF2 it had the lowest surface energy of 23 endings of 9 low-index faces that aren't polar, each in its smallest cell, at chemical potentials midway between those of the film's equilibria with its two neighbouring solids. In rev-vdW-DF2's tests of this slab with Cl, CO and an adatom, a finer k-mesh than the energies' moved an energy of adsorption by up to 0.03 eV (1.9%), a wider cell (where the site was the same) by 0.007 eV (0.5%), and more held layers by 0.07 eV (4.5%), where the percentages are of those energies' mean size.", "method": "Plane-wave PAW DFT in our DFT code. rev-vdW-DF2 made the structures and vibrations, from starts that learned potentials proposed, and r²SCAN+rVV10, optB88-vdW and RPBE are single points on those structures. optB88-vdW is close kin to rev-vdW-DF2, so their agreement shows little, and RPBE has no dispersion, so it binds large fragments too weakly. A star marks what is adsorbed. Each fragment is alone in its cell on a clean face, where a film that grows is crowded and rough. Energies are electronic, with no zero-point energy unless they say so. The slab is Al66Ti18, with its lowest 48 atoms held, in a cell of 1.40 nm² by 25 Å, with a dipole correction. Its k-mesh is 2×2 shifted for structures and 3×3 shifted for energies, which are extrapolated from a Gaussian smearing of 0.2 eV. Each energy had a search for lower electronic states. rev-vdW-DF2's also tested for a magnet, and the other methods have spin only where it found one. Wavenumbers are with the slab held still, so by the reduced mass the stretch of a bond to one of its atoms is too low, by up to about half where that atom is much the lighter. Reactants and products are each at their lowest found, and apart, from runs that aren't among those timed here. For a metal complex that any cycle doses, a whole silane, H2, O2, O3 and N2O, that is only among the forms in which it lands from the gas. Atoms count as bonded within 1.22 times the sum of their covalent radii plus 0.1 Å, and hollows of different stacking aren't told apart.", "search": "The learned potential PET-MAD began 18 scans and 40 guesses with the bonds half made, and refined the lowest, which it also tried at 24 other places. Another learned potential climbed from 32 copies of the lowest tops. DFT tried 4 of the lowest paths, and a lower one may exist. Moves between sites and conformers are taken to be faster than the step. One calculator jumped between all these structures, which is the likely cause of any warning on its trajectory's energy.", "known_errors": ["Against 15 barriers of small molecules on Ru, Rh, Ir and NiAl, derived from measurements (three are those of functionals that match molecular beams, one of them RPBE), the mean absolute error was 0.41 eV (46% of the mean size) in rev-vdW-DF2, 0.50 (55%) in r²SCAN+rVV10, 0.35 (39%) in optB88-vdW and 0.16 (18%) in RPBE. On average rev-vdW-DF2 put the 7 from the gas 0.56 eV (77%) too low, the 5 splittings on the surface 0.29 eV (31%) too low and the 3 recombinations 0.28 eV (22%) too high. In rev-vdW-DF2, 29 differences between them of over 0.2 eV (0.87 on average) were 58% off, and 86% had the right sign. So rev-vdW-DF2 missed our pass mark (0.2 eV and 25%, with differences under 50% off and 85% right in sign). RPBE met it. Trends between faces are barely tested. No measured case had a halogen, a precursor or a large ligand, or was on Mo or a silicide.", "In all 26 whole reactions that were checked against tabulated enthalpies (of metal halides, carbonyls and RuO₄), all four methods put the way from the gaseous precursor to the film too far uphill, by a mean 1.6 to 1.9 eV a molecule (47% to 57% of the mean size). Their spread doesn't show this error, and how it's shared among the steps is unknown.", "A random 162 steps were searched again on PET-MAD alone, about three times as hard and from another seed. In rev-vdW-DF2 its top was over 0.1 eV lower (about 14% of a typical barrier) in 24, and that much higher in 11. Only 10 of the lower ones were converged saddles that lead to the products, and those were at most 0.5 eV lower.", "As a test of the program alone, VASP made r²SCAN+rVV10 single points on the same structures for 1099 steps of smaller fragments without spin. Its barriers differed from our DFT code's by a mean 0.004 eV (0.6% of their mean size), and by at most 0.03."], "outcome": "The top is a saddle that was converged on DFT's forces, with a negative curvature along its mode. DFT relaxations from its two sides gave the structures before and after it. Those could stop at 0.05 eV/Å, so either may be a shelf and no true minimum.", "top_above_the_reactants_eV": {"rev-vdW-DF2": 1.03, "r²SCAN+rVV10": 1.12, "optB88-vdW": 1.06, "RPBE": 1.01, "range": "0.11 eV, 10% of their mean size (0.09 eV without RPBE)"}, "reaction_energy_eV": {"rev-vdW-DF2": 0.58, "r²SCAN+rVV10": 0.52, "optB88-vdW": 0.6, "RPBE": 0.6, "range": "0.08 eV, 14% of their mean size (0.08 eV without RPBE)", "signs": "agree"}, "rates": {"about": "By transition-state theory, at kT/h over the highest in free energy of the top and the two sides, with no tunnelling, diffusion or count of equivalent paths. Where two fragments meet, a constant is per site, and is to be multiplied by both coverages. The adsorbate's atoms vibrate harmonically on a rigid slab, with imaginary modes and those under 50 cm⁻¹ raised to that, which understates the entropy of what is loosely bound.", "°C": [200, 300, 400], "forward": {"rev-vdW-DF2_zero_point_change_to_the_top_eV": -0.05, "rev-vdW-DF2_prefactor_over_the_top_at_300_°C_per_s": "5.8e+12", "log10_rate_constant_per_s": {"rev-vdW-DF2": [2.3, 4.2, 5.5], "r²SCAN+rVV10": [1.4, 3.4, 4.8], "optB88-vdW": [2.1, 4.0, 5.3], "RPBE": [2.5, 4.3, 5.6], "range": [1.1, 0.9, 0.8], "range_without_RPBE": [0.9, 0.8, 0.7]}}, "backward": {"rev-vdW-DF2_zero_point_change_to_the_top_eV": -0.03, "rev-vdW-DF2_prefactor_over_the_top_at_300_°C_per_s": "2.4e+12", "log10_rate_constant_per_s": {"rev-vdW-DF2": [7.9, 8.7, 9.2], "r²SCAN+rVV10": [6.3, 7.3, 8.1], "optB88-vdW": [7.8, 8.6, 9.2], "RPBE": [8.3, 9.0, 9.5], "range": [2.0, 1.7, 1.4], "range_without_RPBE": [1.6, 1.4, 1.1]}}}, "in_rev-vdW-DF2": {"apart": {"TiF4*": "Ti to 4 Al and 1 Ti; F to 1 Al (×4)", "AlH3*": "Al to 2 Al and 1 Ti; H to 1 Al (×2)", "AlH3F*": "Al to 2 Al and 1 Ti; F to 1 Al; H to 1 Al; H to 1 Al and 1 Ti", "TiF3*": "Ti to 4 Al and 1 Ti; F to 1 Al (×3)"}, "along_the_path": {"before": {"eV_against_the_top_on_the_structures_mesh": -0.96, "parting_Ti1–F3_Å": 2.0, "forming_F3–Al6_Å": 3.37, "bonded": "Ti to 4 Al and 1 Ti; F to 1 Al (×4); Al to 4 Al and 1 Ti; H to 1 Al (×2)"}, "top": {"eV_against_the_top_on_the_structures_mesh": 0.0, "parting_Ti1–F3_Å": 3.0, "forming_F3–Al6_Å": 2.3, "bonded": "Ti to 4 Al and 1 Ti; F to 1 Al (×4); Al to 4 Al and 1 Ti; H to 1 Al (×3)"}, "after": {"eV_against_the_top_on_the_structures_mesh": -0.09, "parting_Ti1–F3_Å": 3.52, "forming_F3–Al6_Å": 1.9, "bonded": "Ti to 4 Al and 1 Ti; F to 1 Al (×4); Al to 4 Al and 1 Ti; H to 1 Al (×3)"}}, "at_the_top": {"bonds_to_the_slab_Å": {"Ti1–Ti(s)": [2.6], "Ti1–Al(s)": [2.84, 2.87, 2.87, 3.03], "F2–Al(s)": [1.93], "F3–Al(s)": [1.8], "F4–Al(s)": [1.89], "F5–Al(s)": [1.89], "Al6–Al(s)": [2.7, 2.71, 2.73, 2.86], "Al6–Ti(s)": [2.71], "H7–Al(s)": [1.88], "H8–Al(s)": [1.78], "H9–Al(s)": [1.95]}, "own_bonds_Å": {"Ti1–F2": 1.96, "Ti1–F4": 1.97, "Ti1–F5": 1.97, "F3–Al6": 2.3, "Al6–H7": 1.75, "Al6–H8": 1.79, "Al6–H9": 1.73}, "bader_charge_e": -3.21, "bader_charges_e": {"Ti1": 1.21, "F2": -0.84, "F3": -0.94, "F4": -0.84, "F5": -0.84, "Al6": 1.46, "H7": -0.79, "H8": -0.83, "H9": -0.8}, "work_function_eV": {"clean": 4.3, "with_it": 4.49}, "d_band_centre_of_the_bonded_atoms_when_clean_eV": 1.23, "largest_move_of_a_slab_atom_Å": 0.21, "wavenumbers_cm-1": "163i 112 120 138 140 174 189 195 201 215 252 265 288 314 414 432 438 493 522 614 637 735 800 1138 1185 1238 1322", "structure_Å": "Ti1 0.00 0.00 1.35; F2 -1.40 -1.28 1.84; F3 -1.49 2.57 1.74; F4 1.27 -1.44 1.81; F5 1.12 1.54 1.84; Al6 -2.89 4.35 1.29; H7 -4.00 3.08 1.79; H8 -4.06 5.64 1.71; H9 -1.65 5.43 1.84; Ti(s) -0.07 0.04 -1.25; Al(s) -1.50 -2.10 0.10; Al(s) 1.34 2.19 0.07; Al(s) 1.34 -2.15 0.07; Al(s) -1.45 2.27 -0.04; Ti(s) -2.79 4.31 -1.42; Al(s) -1.41 6.33 0.13; Al(s) -4.19 2.30 0.09; Al(s) -4.18 6.41 0.11"}}, "doubts": ["Some of these results are doubtful; see the notes after them."], "notes_on_the_results": {"doubts": ["TiF3* has a moment in r²SCAN+rVV10 that differs from rev-vdW-DF2's by over 2 μB, so that energy may include the slab's own magnetism."]}, "run_times": ["a search for a fragment's poses with the learned potential PET-MAD (89 atoms): 712 s on 16 vCPUs (Intel Xeon).", "a search for a step's saddles with the learned potential PET-MAD (93 atoms): 1,823 s on 16 vCPUs (AMD EPYC).", "rev-vdW-DF2 search for a saddle and its ends in our DFT code, with the learned potential PET-MAD choosing the steps, 2 runs (93 atoms): 348 to 993 s each on 16 vCPUs (AMD EPYC).", "rev-vdW-DF2 relaxation of a slab in our DFT code (84 atoms): 22 s on 16 vCPUs (AMD EPYC).", "rev-vdW-DF2 single point on a slab in our DFT code, with a search for lower electronic states, 3 runs (84 to 93 atoms): 16 to 568 s each on 16 vCPUs (AMD EPYC, Intel Xeon).", "r²SCAN+rVV10 single point on a slab in our DFT code, with a search for lower electronic states, 2 runs (84 to 93 atoms): 87 to 203 s each on 16 vCPUs (AMD EPYC, Intel Xeon).", "optB88-vdW single point on a slab in our DFT code, with a search for lower electronic states, 2 runs (84 to 93 atoms): 23 to 56 s each on 16 vCPUs (AMD EPYC, Intel Xeon).", "RPBE single point on a slab in our DFT code, with a search for lower electronic states, 2 runs (84 to 93 atoms): 21 to 42 s each on 16 vCPUs (AMD EPYC, Intel Xeon).", "searches for saddles and their ends with a learned potential, and not DFT (93 atoms): 8 s on one shared H100.", "rev-vdW-DF2 force constants of an adsorbate by finite differences in our DFT code, 2 runs (93 atoms): 337 to 598 s each on 16 vCPUs (AMD EPYC, Intel Xeon)."]}